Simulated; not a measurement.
{"material": "amorphous Nb₆₁La₃₉ oxide", "family": "optical oxide films and glasses", "design": {"base": "La", "second": "Nb", "second_percent": 61, "third": null, "third_percent": 0, "fourth": null, "fourth_percent": 0}, "nominal_atomic_percent": {"La": 12.54, "Nb": 19.61, "O": 67.85}, "method": "One cell of this glass, which learned potentials quenched from the melt and DFT then relaxed. One cell's values scatter about the glass's. Springs kept the hot anions from pairing. So fast a quench leaves more disorder than a real glass has, and the composition may really crystallise or unmix. VASP then calculated the cells in r²SCAN+rVV10 at one k-point, without spin. A cell counts as relaxed if no force is over 0.15 eV/Å. A learned potential proposes how the ions follow a strain or a field, and directions in which it slides are pinned. That can leave one cell's modulus a fifth too high. The moduli are Voigt's averages, an upper bound. Neighbours are counted within 1.32 times the cation's usual distance to its three nearest anions, and their means are over the cations. The mean bond length averages each kind of bond's median. The formation energy is from the elements' crystals and molecules, whose runs had their own cutoff and k-meshes, with no correction. The electrons' responses are plain r²SCAN's. The spectrum is of independent electrons on a finer mesh, with the empty bands raised by HSE06's shift. Tauc's line is fitted where α is 30,000 to 200,000 per cm, and no gap is given where it ends well below the cells' lowest transitions. The index is at 633 nm, from ε∞ in a finite field, with that spectrum's dispersion.", "check_against_measurements": {"summary": "Against measurements on dense films and bulk glasses of oxides and oxynitrides, this method's mean error, and its root-mean-square error in a change, were: density 1% low and 5% (45 cases); Young's modulus 18% low and 21% (29 cases); index 1% high and 3% (34 cases); dielectric constant κ 3% low and 37% (76 cases); Tauc gap 13% low and 23% (31 cases, and 1 with no value). Over amorphous materials of all sorts, they were 1% high and 2% for 50 bond lengths, and 1% high and 13% for 53 coordination numbers. No formation energy or thermal conductivity was compared.", "properties": {"density": {"bar": "met", "least_change_taken_as_resolved": "12%"}, "Young's modulus": {"bar": "missed, with an error in a change of 21% (23% among films), against a bar of 11% and 64% for predicting no change", "least_change_taken_as_resolved": "26%"}, "refractive index": {"bar": "missed, with an error in a change of 4.1% among films, against a bar of 3.5% and 19% for predicting no change", "least_change_taken_as_resolved": "7%"}, "dielectric constant κ": {"bar": "missed, with an error in a change of 37% (45% among films), against a bar of 15% and 90% for predicting no change", "least_change_taken_as_resolved": "57%"}, "Tauc gap": {"bar": "missed, with an error in a change of 23%, against a bar of 9% and 39% for predicting no change", "least_change_taken_as_resolved": "26%"}, "mean bond length": {"bar": "missed, with an error in a change of 2.7% among films, against a bar of 2% and 22% for predicting no change", "least_change_taken_as_resolved": "4%"}, "mean coordination number": {"bar": "missed, with an error in a change of 13% (15% among films), against a bar of 10% and 69% for predicting no change", "least_change_taken_as_resolved": "17%"}}}, "known_limit": "In the comparison with measurements, five of nine films with much La or Zr had a calculated κ of 1.6 to 1.8 times the measured one, though two of LaLuO₃ had a third too little. So a rise in κ that comes from adding either may not be real.", "atoms_in_the_cell": {"La": 13, "Nb": 19, "O": 67}, "density_g_per_cm3": 5.276, "youngs_modulus_gpa": 68.015, "mean_coordination": 6.25, "mean_bond_length_angstrom": 2.233, "formation_energy_ev_per_atom": -3.262, "static_dielectric_constant": 18.441, "refractive_index": 2.08, "tauc_gap_ev": 4.682, "bulk_modulus_gpa": 64.971, "shear_modulus_gpa": 25.656, "electronic_dielectric_constant": 4.16, "hse06_gap_between_levels_at_gamma_ev": 4.591, "failures": [], "structure_from_the_learned_potential": {"cubic_cell_side_angstrom": 11.42, "positions_angstrom": {"La": [[2.444, 3.84, 3.166], [9.063, 11.279, 10.051], [7.523, 4.909, 1.017], [9.342, 2.553, 3.744], [1.261, 10.776, 4.558], [10.799, 6.869, 3.719], [5.572, 10.28, 4.523], [4.575, 8.099, 11.125], [8.969, 8.033, 7.349], [1.4, 5.675, 8.94], [6.405, 1.781, 7.193], [9.977, 7.335, 10.876], [5.335, 5.353, 7.572]], "Nb": [[10.113, 0.649, 6.822], [5.947, 10.152, 8.608], [3.156, 8.179, 7.276], [0.387, 1.055, 1.47], [5.892, 2.419, 3.913], [11.093, 4.648, 1.194], [3.699, 7.621, 3.717], [2.603, 2.504, 6.997], [7.28, 6.874, 4.364], [3.449, 0.173, 1.859], [8.898, 10.029, 4.216], [1.809, 8.879, 1.645], [0.57, 9.9, 8.219], [3.075, 0.211, 10.185], [11.416, 4.173, 6.211], [7.707, 8.973, 1.376], [4.059, 4.775, 11.009], [6.175, 1.651, 0.756], [8.635, 4.925, 8.604]], "O": [[3.336, 5.976, 4.145], [1.808, 9.645, 6.71], [8.741, 4.868, 10.436], [3.557, 10.219, 3.2], [9.097, 9.586, 0.321], [8.971, 6.791, 5.283], [6.044, 9.533, 0.833], [9.875, 4.027, 7.418], [3.144, 1.427, 8.853], [6.129, 6.459, 5.717], [7.579, 9.309, 8.945], [8.94, 0.274, 5.155], [5.299, 1.082, 5.089], [0.841, 5.441, 2.456], [0.684, 2.937, 1.579], [10.614, 9.37, 3.954], [4.704, 3.722, 3.804], [7.063, 2.569, 2.313], [6.463, 0.379, 9.197], [2.42, 1.267, 2.952], [1.178, 3.497, 7.891], [0.521, 8.105, 0.692], [4.305, 10.215, 9.676], [1.59, 10.612, 9.645], [5.628, 7.947, 3.51], [1.706, 8.143, 8.621], [2.955, 6.296, 10.773], [5.939, 3.243, 11.309], [10.698, 10.192, 6.534], [3.082, 6.374, 7.158], [9.551, 3.582, 1.624], [5.541, 5.91, 11.278], [10.645, 0.774, 0.144], [3.811, 8.604, 5.447], [0.37, 5.916, 6.466], [11.137, 0.33, 8.42], [2.262, 0.914, 6.198], [10.891, 0.865, 3.105], [7.729, 7.333, 0.502], [1.801, 3.51, 5.495], [10.885, 1.992, 5.847], [3.383, 3.847, 1.008], [4.771, 8.222, 8.246], [7.662, 0.852, 0.186], [3.725, 4.309, 9.238], [0.088, 5.241, 10.905], [10.05, 6.431, 8.677], [9.923, 6.147, 1.582], [5.182, 0.921, 2.485], [4.372, 3.108, 6.839], [3.08, 9.931, 0.552], [7.709, 10.595, 2.891], [1.134, 10.621, 2.077], [7.394, 5.403, 3.328], [4.559, 0.704, 0.13], [7.078, 3.816, 8.166], [2.136, 0.906, 0.366], [3.406, 7.66, 1.773], [7.295, 2.838, 5.08], [10.643, 4.375, 4.487], [7.722, 9.175, 5.408], [7.505, 6.377, 8.144], [10.5, 9.131, 9.052], [8.642, 1.03, 7.837], [8.411, 8.15, 3.055], [5.733, 10.661, 6.879], [1.678, 8.315, 3.538]]}}, "structure_relaxed_by_dft": {"cubic_cell_side_angstrom": 11.348, "positions_angstrom": {"La": [[2.427, 3.827, 3.146], [9.003, 11.178, 9.964], [7.404, 4.809, 0.976], [9.254, 2.511, 3.694], [1.285, 10.757, 4.532], [10.751, 6.829, 3.7], [5.554, 10.238, 4.503], [4.721, 7.969, 11.105], [9.078, 7.965, 7.247], [1.26, 5.729, 8.852], [6.287, 1.763, 7.238], [9.798, 7.289, 10.833], [5.323, 5.427, 7.633]], "Nb": [[10.031, 0.732, 6.777], [5.976, 9.993, 8.546], [3.171, 8.163, 7.28], [0.405, 1.022, 1.443], [5.844, 2.426, 3.953], [10.985, 4.617, 1.18], [3.683, 7.597, 3.705], [2.609, 2.59, 7.089], [7.212, 6.803, 4.333], [3.437, 0.132, 1.857], [8.877, 9.962, 4.226], [1.81, 8.77, 1.575], [0.57, 9.917, 8.175], [3.134, 0.155, 10.131], [0.012, 4.188, 6.077], [7.543, 8.964, 1.456], [3.933, 4.704, 10.796], [6.203, 1.528, 0.802], [8.599, 4.886, 8.526]], "O": [[3.291, 5.958, 4.129], [1.823, 9.647, 6.68], [8.681, 4.935, 10.38], [3.544, 10.097, 3.186], [8.927, 9.439, 0.322], [8.9, 6.693, 5.239], [5.917, 9.642, 0.924], [9.819, 4.034, 7.325], [3.274, 1.363, 8.776], [6.053, 6.386, 5.681], [7.626, 9.175, 8.867], [8.883, 0.307, 5.134], [5.235, 1.088, 5.129], [0.842, 5.446, 2.387], [0.664, 2.917, 1.558], [10.601, 9.304, 4.011], [4.666, 3.736, 3.828], [7.02, 2.527, 2.35], [6.458, 0.284, 9.216], [2.396, 1.243, 2.952], [1.072, 3.536, 7.82], [0.483, 8.043, 0.627], [4.31, 10.051, 9.613], [1.579, 10.594, 9.624], [5.646, 7.934, 3.459], [1.708, 8.148, 8.577], [2.928, 6.278, 10.668], [5.983, 3.078, 11.225], [10.615, 10.179, 6.524], [3.038, 6.373, 7.117], [9.429, 3.542, 1.559], [5.523, 5.701, 10.605], [10.609, 0.713, 0.116], [3.806, 8.564, 5.432], [0.275, 5.985, 6.271], [11.082, 0.407, 8.366], [2.222, 1.045, 6.222], [10.821, 0.808, 3.078], [7.247, 7.302, 0.632], [1.823, 3.602, 5.485], [10.811, 2.05, 5.76], [3.514, 3.897, 1.044], [4.837, 8.084, 8.218], [7.725, 0.753, 0.288], [3.388, 4.132, 9.113], [0.078, 5.18, 10.834], [10.098, 6.388, 8.652], [9.782, 6.111, 1.548], [5.141, 0.894, 2.535], [4.372, 3.201, 6.818], [3.082, 9.843, 0.52], [7.627, 10.548, 2.93], [1.165, 10.525, 2.037], [7.285, 5.345, 3.273], [4.559, 0.644, 0.165], [7.037, 3.808, 8.172], [2.157, 0.896, 0.368], [3.442, 7.584, 1.739], [7.258, 2.817, 5.117], [10.595, 4.338, 4.335], [7.715, 9.114, 5.421], [7.555, 6.361, 8.019], [10.47, 9.097, 9.032], [8.558, 1.086, 7.8], [8.398, 8.126, 3.069], [5.73, 10.562, 6.844], [1.681, 8.238, 3.477]]}}, "run_times": ["melt and quench on the learned potential PET-MAD-S 1.6 (with VASP's single points, to correct its pressure), 6 runs (99 to 100 atoms): 5,587 to 9,796 s each on 4 vCPUs (AMD EPYC, Intel Xeon).", "r²SCAN+rVV10 relaxation in VASP, 6 runs (99 to 100 atoms): 637 to 4,315 s each on 16 vCPUs (AMD EPYC, Intel Xeon).", "r²SCAN response to a field in VASP, 4 runs (99 to 100 atoms): 3,498 to 4,949 s each on 16 vCPUs (AMD EPYC, Intel Xeon).", "r²SCAN+rVV10 force constants in VASP, 4 runs (99 to 100 atoms): 745 to 1,471 s each on 16 vCPUs (AMD EPYC, Intel Xeon).", "r²SCAN+rVV10 elastic constants in VASP, 5 runs (99 to 100 atoms): 1,238 to 2,476 s each on 16 vCPUs (AMD EPYC, Intel Xeon).", "HSE06 levels in VASP, 4 runs (99 to 100 atoms): 353 to 818 s each on 16 vCPUs (AMD EPYC, Intel Xeon).", "r²SCAN optical spectrum in VASP, 4 runs (99 to 100 atoms): 735 to 1,307 s each on 16 vCPUs (AMD EPYC, Intel Xeon).", "r²SCAN response to a field in VASP (again, by damped steps, as the Born charges had missed their sum rule), 2 runs (99 to 100 atoms): 4,819 to 6,274 s each on 16 vCPUs (AMD EPYC).", "r²SCAN+rVV10 elastic constants in VASP, with no result: 1,721 s on 16 vCPUs (AMD EPYC)."]}